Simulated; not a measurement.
{"formula": "RbLiSO4", "space_group": "P2_1/c", "property": "lattice thermal conductivity", "of": {"temperature_K": 300}, "method": {"name": "the phonons' Boltzmann equation with three-phonon, four-phonon and isotope scattering, and wave-like tunnelling between branches, on forces from r²SCAN", "program": "The DFT code, phono3py 4.13 and FourPhonon 1.3, with our own scripts for the force constants", "known_error": "In our tests near 300 K, some in PBEsol, crystals that were too anharmonic for this method or had imaginary modes came out at 0.3 to 4 times the measured value."}, "notes": ["An element's sites are numbered in the order in which the structure lists them.", "Wavevectors q are in the reciprocal axes of the conventional cell.", "The remaining notes are on the crystal's structure and ground state.", "The gap in r²SCAN is typically 20 to 30% too narrow, by our tests."], "caution": "Some of these results are doubtful; see the notes after them.", "structure": {"cell": {"a": 5.278, "b": 8.757, "c": 10.483, "beta": 119.88}, "sites": [["Rb", "4e", 0.0035, 0.0054, 0.2705], ["Li", "4e", 0.3343, 0.6804, 0.591], ["S", "4e", 0.3293, 0.2051, 0.076], ["O", "4e", 0.0444, 0.2353, 0.5503], ["O", "4e", 0.335, 0.0375, 0.0908], ["O", "4e", 0.3673, 0.2476, 0.9495], ["O", "4e", 0.4295, 0.7279, 0.788]], "relaxed_in": "r²SCAN", "starting_structure": "a measured one from the Crystallography Open Database"}, "values": {"conductivity_W_per_m_K": null}, "ground_state": {"method": "r²SCAN", "program": "dft", "energy_above_hull_meV_per_atom": 0, "magnetic_order": "none"}, "notes_on_the_results": {"notes": ["The conductivity isn't settled, since the calculation gives its phonons a mean width of 25.6% of their frequencies, counting none as over 100%, which is too wide for the method, whose limit is 8%. That width may be the method's error, since the crystal has stiff bonds, with phonons up to 1213 cm⁻¹, and where such bonds swing, as in a molecular ion, this method can overstate four-phonon scattering. Without four-phonon scattering, whose calculated rates are unsure once they are so high, the mean width would be 4.9%. The fitted force constants give no imaginary phonon.", "The solution itself came to 0.55 W/(m K), as a mean over directions. That and the figures below may be far off, and count as no values. In our tests, crystals that were too anharmonic mostly came out at 0.4 to 0.9 times their measured conductivities, but CuI at 4 times. The force constants were fitted to the forces in 70 randomly displaced supercells, with Born charges found by perturbation theory with r²SCAN.", "By direction, the solution came to 0.54 W/(m K) along a, 0.54 along b and 0.55 along c, and its principal values are 0.54, 0.54 and 0.58. The lowest lies 26° from a.", "The heat capacity is 1.88 MJ/(m³ K). In displacements as large as classical thermal motion's, the cubic forces are 15% of the harmonic ones. The strongest bonds set that figure, which says little of a loosely held atom. Over all the modes, most of which carry little heat, the phonons' widths are on average 25.6% of their frequencies, and would be 4.9% without four-phonon scattering. Four-phonon collisions make 56% of the scattering of those that carry the heat.", "Half of the heat is carried by phonons below 53 cm⁻¹, and nine tenths below 454, in a spectrum that reaches 1213 and whose widest gap runs from 651 to 1003. Half is carried by free paths of over 0.46 nm, in modes that hold 2.3% of the heat capacity. Half is carried by phonons that are faster than 1.4 km/s, and half by those that live longer than 0.45 ps. These medians follow whichever modes still carry the heat, so more scattering can raise them.", "By frequency, in steps of 50 cm⁻¹ from zero, the shares of the heat are 49, 10, 10, 8, 0, 0, 0, 1, 11 and 6%, with 4% above 500. By branch, counted from the lowest at each wavevector, the first 6 carry 10, 25, 12, 4, 1 and 1%, and the other 78 together 48%.", "These are the 8 modes with the largest shares of the heat on this mesh of 225 wavevectors, each with its number of equivalent wavevectors, its frequency, speed and lifetime, and their joint share: branch 3 at q = (0, 0, 1/5), ×2, 31 cm⁻¹, 3.9 km/s, 2.9 ps, 6.1%; branch 2 at q = (0, 1/5, 0), ×2, 20 cm⁻¹, 2.4 km/s, 6.0 ps, 5.7%; branch 3 at q = (0, 1/5, 0), ×2, 30 cm⁻¹, 3.5 km/s, 1.9 ps, 3.7%; branch 2 at q = (0, 0, 1/5), ×2, 18 cm⁻¹, 2.4 km/s, 4.0 ps, 3.4%; branch 2 at q = (0, 1/5, 1/5), ×4, 23 cm⁻¹, 1.9 km/s, 3.4 ps, 3.2%; branch 2 at q = (1/9, 1/5, 0), ×4, 26 cm⁻¹, 2.1 km/s, 2.4 ps, 2.7%; branch 2 at q = (1/9, 0, 0), ×2, 18 cm⁻¹, 2.2 km/s, 3.3 ps, 2.4%; branch 4 at q = (0, 1/5, 1/5), ×4, 44 cm⁻¹, 3.3 km/s, 0.76 ps, 2.1%. The modes nearest Γ also stand for the longer waves that the mesh misses, so their shares, and those of the lowest frequencies, depend on the mesh. The four-phonon rates are sampled at random, so the lifetime and share of a mode that is scattered mostly that way can be far off.", "It would be 55% higher without four-phonon scattering, 1% higher with one isotope of each element, and the same by relaxation times, which treat every collision as resisting the flow. Tunnelling between modes gives 81% of it, or 0.44 W/(m K), which is left out of the shares of the heat above. Our own correction for the longest sound waves, which phono3py's mesh samples poorly, gives 3% of the conductivity. In grains of 100 nm, whose walls scatter every phonon, it is 0.55 W/(m K), or 100% as much. That includes 0.44 W/(m K) of tunnelling, which was calculated again with the walls' scattering added to the modes' widths. Of the heat in those grains, tunnelling aside, half is carried below 62 cm⁻¹ and nine tenths below 457, and the lowest three branches carry 45%. With tunnelling, the conductivity within such a grain is 0.54 W/(m K) along a, 0.53 along b and 0.55 along c. Tunnelling isn't calculated again for the mean values without four-phonon scattering and with one isotope of each element, but is held at 0.44 W/(m K).", "By the fitted force constants, the lowest optical mode at Γ is 32 cm⁻¹, with 49% of its kinetic energy on O (20% on O4 and 15% on O1) and 38% on Rb; and the lowest mode of the waves that double the cell, at q = (0, 1/2, 0), is 33 cm⁻¹, with 44% of its kinetic energy on Rb, 40% on O (12% on O3 and 11% on O4) and 13% on S. Under 40 cm⁻¹ the fit can be off by tens of cm⁻¹, and can hide a weak instability. A mode can be low because its atoms are heavy, so these shares needn't show which atom is held most loosely.", "At 300 K its phonons are strongly damped. Heat then also shifts their frequencies, which is left out, and can change the value by a third or more. The widths and the four-phonon share may be too high, and the conductivity too low, since the crystal has stiff bonds, with phonons up to 1213 cm⁻¹, and where such bonds swing, as in a molecular ion, this method can overstate four-phonon scattering.", "A separate calculation of its harmonic spectrum, by frozen waves, found no imaginary mode at its own wavevectors."]}, "run_times": {"this_property": ["Drawing of randomly displaced supercells: 3 s on 4 vCPUs (AMD EPYC).", "r²SCAN single point, 74 runs: from 8 s (84 atoms, 3 k-points) to 33 s (140 atoms, 6 k-points) on 16 vCPUs, summing to 19 min.", "r²SCAN DFPT permittivity and Born charges with their ground state (28 atoms, 24 k-points, further k-points of its own for the field's response): 17 s on 16 vCPUs (AMD EPYC).", "phono3py and FourPhonon, phonon Boltzmann transport with three-phonon scattering and randomly sampled four-phonon processes, after a fit of force constants to given forces (28 atoms, 225 three-phonon q-points): 14 min on 16 vCPUs (Intel Xeon).", "Together these used 9.0 vCPU-hours."]}}